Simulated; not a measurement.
{"formula": "Te", "space_group": "Pm-3m", "property": "relaxed structure and formation energy", "method": {"name": "r²SCAN+rVV10", "program": "dft", "known_error": "On elements in our tests, it missed measured volumes by 1.5% on average. Its competing phases and elements may have used any of our builds. Put on one zero, their energies agreed within 0.13 meV per atom in nine of ten, but about one magnetic run in fifty ended in another state."}, "notes": ["The values with spin–orbit coupling rest on a further run, with no atom moved. All the others leave it out.", "The hull is built from a list of measured and predicted phases of these elements, in the same method. Most of those were relaxed by a learned potential and then loosely by DFT, which in a few left the potential's cell as it was.", "The states at the Fermi level are averaged over about 0.1 eV.", "The formation energy is relative to trigonal Te.", "The relaxed crystal is itself among the listed phases, one from the Materials Project."], "structure": {"cell": {"a": 3.171}, "sites": [["Te", "1a", 0, 0, 0]], "relaxed_in": "r²SCAN+rVV10", "before_relaxation": {"source": "a calculated one from the Materials Project", "space_group": "Pmc2_1", "cell": {"a": 3.131, "b": 4.743, "c": 8.986}, "sites": [["Te", "2a", 0, 0.0125, 0], ["Te", "2a", 0, 0.4547, 0.2484]]}}, "values": {"formation_energy_eV_per_atom": 0.064, "energy_above_hull_meV_per_atom": 66, "cohesive_energy_eV_per_atom": 2.44, "band_gap_eV": 0.0, "states_at_fermi_level_per_eV_per_atom": 0.54, "unenhanced_sommerfeld_coefficient_mJ_per_K2_per_mol_of_atoms": 1.27, "density_g_per_cm3": 6.64, "volume_Å3_per_atom": 31.89, "magnetic_order": "none", "formation_energy_with_spin_orbit_eV_per_atom": 0.061, "band_gap_with_spin_orbit_eV": 0.0, "states_at_fermi_level_with_spin_orbit_per_eV_per_atom": 0.54, "dimensions_of_bonding": 3, "is_polar": false, "nearest_neighbours_Å": {"Te–Te": 3.17}, "neighbours": {"Te": "6 Te at 3.17 Å"}}, "measured": ["Measured on Te (trigonal): band gap 0.33 eV (thermal gap).", "Measured on Te (P3121): band gap 0.34 eV (crystalline Te).", "Measured on Te (helical chains): band gap 0.33 eV.", "Measured on Te (P3121): cohesive energy 47 kcal/mol, or 2.04 eV per atom.", "Measured on Te (P3121): cohesive energy 2 eV per atom (0 K).", "Measured on Te (P3121): cohesive energy 199 kJ/mol (enthalpy of atomization).", "Measured on Te (rhombic (as listed), metallic): density 6.25 g/cm³.", "Measured on Te (hexagonal-rhombohedral, P3121): density 6.25 g/cm³.", "Measured on Te (hcp): density 6240 kg/m³.", "Measured on Te (amorphous): formation enthalpy 2.7 kcal/mol (298 K, relative to crystalline Te).", "Measured on Te (amorphous): formation enthalpy 2.7 kcal/mol (298 K).", "Measured on Te (amorphous): formation enthalpy 2.7 kcal/mol, or 0.117 eV/atom (298 K, amorphous precipitate).", "Measured on Te (P3221): volume 33.77 Å³/atom (diffraction).", "Measured on Te (P3121): volume 34.00 Å³/atom (diffraction)."], "notes_on_the_results": {"notes": ["DFT reaches this structure both by itself and after a learned potential has taken the relaxation's first steps. No distortion of lower symmetry was looked for, except any that an order of spins or orbitals brings, so the crystal may be unstable against one.", "The crystal's relaxation began in space group Pmc2_1 with 4 atoms in the primitive cell, and ended within 0.03 Å of the higher symmetry of space group Pm-3m.", "The crystal lies 66 meV per atom above another structure of this formula, a measured one (COD 9008580) in space group P3_221, whose strongest bonds, judged by their lengths, form chains. That structure has a formation energy of −0.002 eV per atom and 34.4 Å³ per atom, and is listed with 3 atoms in its primitive cell. On its own mesh of k-points, that structure's gap is 0.7 eV in r²SCAN+rVV10 (a full calculation, which looks between those k-points, may find it up to 1 eV narrower, or closed).", "No moments survive from a start with parallel spins."]}, "run_times": {"relaxation_and_ground_state": ["The learned potential PET-MAD, first guess at the structure, which DFT may not use (4 atoms): 23 s on 4 vCPUs (AMD EPYC).", "r²SCAN+rVV10 single point, 3 runs (spin-polarised): from 7 s (1 atom, 250 k-points) to 11 s (4 atoms, 64 k-points) on 4 vCPUs (AMD EPYC), summing to 28 s.", "r²SCAN+rVV10 relaxation, 5 runs: from 18 s (1 atom, 2,662 k-points, 6 steps) to 42 s (4 atoms, 288 k-points, 11 steps) on 4 vCPUs (AMD EPYC), summing to 2.4 min.", "r²SCAN+rVV10 relaxation (4 atoms, 1,650 k-points, 7 steps): 23 s on 16 vCPUs (AMD EPYC).", "r²SCAN+rVV10 single point with band energies (1 atom, 1,296 k-points, bands at 947 k-points): 8 s on 4 vCPUs (AMD EPYC).", "r²SCAN+rVV10 single point with density of states (1 atom, 4,394 k-points): 16 s on 4 vCPUs (AMD EPYC).", "r²SCAN+rVV10+SOC single point with density of states (1 atom, 4,394 k-points): 14 s on 16 vCPUs (AMD EPYC).", "Together these used 25 vCPU-minutes."]}}